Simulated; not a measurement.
{"film": "borophosphosilicate glass with three B and two P to 14 Si", "guest": "Be", "method": "Plane-wave PAW DFT in our DFT code, at Γ, in fixed periodic cells with one added atom of the guest. Many starts were proposed by a learned potential, and r²SCAN found every structure here, with a cutoff of 330 eV, coarse grids and a held total spin. Energies are single points at those structures, with a free spin and the program's search for lower electronic states, in r²SCAN, r²SCAN+rVV10 and PBEsol at 570 eV, and in HSE06 and DD-PBE0 at 510 eV. (The cutoffs are smooth, and the program's warnings quote their upper ends, 10% higher.) Another method may prefer another site, spin or path than r²SCAN's. DD-PBE0 is PBE0 with 1/ε∞ of exact exchange, here 0.46. A full shell with a wide gap was tested for a magnetic state only in r²SCAN. There is no spin–orbit coupling, and no thermal or zero-point term. A cell's highest filled and lowest empty Kohn–Sham levels are given where they lie at the guest, shifted for its images, which can put them outside the gap.", "cells": "The film is modelled by 5 periodic cells, with no surface, which were chosen from 12 for a low energy and a wide gap. Each was built from chosen groups, with no dangling bond, by Wooten, Winer and Weaire's bond switching on our own rough springs, at a chosen 2.18 g/cm³, so its chemistry is assumed, and a deposited film has more defects. The learned potential PET-MAD-S 1.6 then relaxed each, with or without a brief anneal, and kept whichever of 40 or more local disturbances lowered it, and r²SCAN+rVV10 relaxed it to zero stress. This record uses 2 of them.", "check_against_measurements": "We found no measured energy of solution or charge level to check these against. Ten ions' bonds in silica, two silicate glasses and As₂Se₃ were a mean of 3.7% from those in X-ray absorption, and mostly too long, which missed our mark of 3%. The measured ions have compensating charges nearby, which these lack, and six are in a glass of another composition.", "known_errors": "Cells scatter by a median 0.14 eV, and in 10 trials another seed's first search moved the stablest energy by a mean of 0.15 eV (each about 6% of a typical one), and at worst by 0.65 eV. In cells four times as large, 9 energies at charge +1 moved by a mean of 0.02 eV (about 1%), 16 at +2 by 0.10 eV (2%), and 10 at higher charges by 0.25 eV (5%), and at worst by 0.53 eV. About a tenth of charged sites have a potential that is centred away from the guest, and can be further off. VASP's r²SCAN, at the same structures, differed from 21 energies of solution by a mean of 0.04 eV (1.5%). A search twice as hard found a site over 0.1 eV lower for 16 of 81 charges, and ended that much higher for 3. Real films have rarer and deeper sites, and other defects, than a few small cells do, and their density may differ.", "film_alone": {"atoms_in_a_cell": {"Si": 28, "B": 6, "P": 4, "O": 75}, "density_g_per_cm3": 2.26, "r²SCAN_permittivity_at_Γ_as_a_median_of_three_cells": {"static": 3.95, "optical": 2.19}, "gap_at_Γ_eV": {"r²SCAN": 5.89, "r²SCAN+rVV10": 5.76, "PBEsol": 5.25, "HSE06": 7.01, "DD-PBE0": 9.91}}, "definitions": "An energy of solution is that of moving one atom from its own crystal (hcp Be, relaxed in each semilocal method on a dense mesh), or from the vacuum, to the lowest site found in a cell. Any electrons go to or from the middle of that method's gap. A real contact sets another Fermi level, and each eV higher adds the charge × 1 eV, so a negative energy needn't mean that the metal dissolves. A charge is the whole cell's, and needn't be the guest's oxidation state. Its images are corrected by Kumagai and Oba's scheme. Charges from 0 to +2 were tried. A learned potential relaxed over 100 starts in a cell, in its voids and its bonds, and at each charge r²SCAN relaxed the lowest few and some others. The guest replaces no atom, so a slow reaction with the film could end lower. A charge has values only if r²SCAN leaves no loose electron, hole or spin in the film in at least half of the cells, though the film's own bonds may take up or give a pair of electrons. A level under 0 or over the gap lies in a band. Two of the film's atoms count as bonded up to 0.33 Å over their covalent radii's sum, unless both are Si, Ge, B or P and they share two or more N, O or C neighbours. A bond is listed as broken or made only if their distance also changes by over 0.5 Å, and a metal's contacts with metals, Si or Ge aren't listed.", "stablest_charge_at_mid-gap": {"r²SCAN": "0", "r²SCAN+rVV10": "0", "PBEsol": "0", "HSE06": "0", "DD-PBE0": "+2"}, "its_mean_energy_of_solution_eV": {"from_its_crystal": {"r²SCAN": -1.75, "r²SCAN+rVV10": -1.8, "PBEsol": -1.58}, "from_the_free_atom": {"r²SCAN": -5.55, "r²SCAN+rVV10": -5.69, "PBEsol": -5.56, "HSE06": -5.31, "DD-PBE0": -5.35}}, "mean_charge_levels_over_the_valence_edge_eV": {"r²SCAN": {"+2/0": 2.22}, "r²SCAN+rVV10": {"+2/0": 2.21}, "PBEsol": {"+2/0": 1.96}, "HSE06": {"+2/0": 3.12}, "DD-PBE0": {"+2/0": 5.03}}, "methods_agree_on": {"the_stablest_charge": false, "the_sign_from_its_crystal": true, "the_sign_from_the_free_atom": true}, "by_charge": {"0": {"mean_from_its_crystal_eV": {"r²SCAN": -1.75, "r²SCAN+rVV10": -1.8, "PBEsol": -1.58}, "mean_from_the_free_atom_eV": {"r²SCAN": -5.55, "r²SCAN+rVV10": -5.69, "PBEsol": -5.56, "HSE06": -5.31, "DD-PBE0": -5.2}, "r²SCAN_lowest_sites": {"cell 1": {"from_its_crystal_eV": -1.64, "film's_bonds_changed": {"broken": {"Si–O": 1, "P–O": 1}, "made": {"Si–O": 1}}, "neighbours_Å": "O 1.49, O 1.53, O 1.67", "guest's_Bader_charge_e": 1.77, "cell's_moment_μB": 0, "highest_filled_level": {"over_the_film's_valence_edge_eV": 1.78, "share_on_the_guest": 0.01}, "atoms_within_3.6_Å_of_the_guest_xyz": "O 0.55 -0.25 1.36; O 0.17 1.34 -0.70; O -0.73 -1.34 -0.67; P -0.63 -2.82 -0.44; Si 1.34 0.38 2.57; O 2.61 -1.31 -0.75; P 0.59 2.80 -1.07; O 0.78 -3.19 0.06; B 2.61 -0.86 -2.05"}, "cell 2": {"from_its_crystal_eV": -1.87, "film's_bonds_changed": {"broken": {"P–O": 1}}, "neighbours_Å": "O 1.50, O 1.52, O 1.60", "guest's_Bader_charge_e": 1.76, "cell's_moment_μB": 0, "highest_filled_level": {"over_the_film's_valence_edge_eV": 1.54, "share_on_the_guest": 0.02}, "atoms_within_3.6_Å_of_the_guest_xyz": "O 1.48 0.06 -0.24; O -0.76 1.23 0.45; O -0.71 -1.31 -0.57; Si 2.19 -0.49 -1.52; P -0.59 2.65 -0.21; P -0.11 -2.27 -1.56; O 1.34 -1.91 -1.93; O 1.04 2.80 -0.49; O -0.98 2.30 -1.80; O 2.15 0.44 -2.85"}}}, "+1": {"mean_from_its_crystal_eV": {"r²SCAN": -0.4, "r²SCAN+rVV10": -0.5, "PBEsol": -0.12}, "mean_from_the_free_atom_eV": {"r²SCAN": -4.2, "r²SCAN+rVV10": -4.39, "PBEsol": -4.1, "HSE06": -4.19, "DD-PBE0": -4.47}, "r²SCAN_lowest_sites": {"cell 1": {"from_its_crystal_eV": -0.41, "charge_correction_in_that_eV": 0.39, "film's_bonds_changed": {"broken": {"Si–O": 1, "P–O": 1}, "made": {"Si–O": 1}}, "neighbours_Å": "O 1.46, O 1.61, O 1.61", "guest's_Bader_charge_e": 1.78, "cell's_moment_μB": 1.0, "guest's_Hirshfeld_moment_μB": 0.01, "highest_filled_level": {"over_the_film's_valence_edge_eV": -0.45, "share_on_the_guest": 0.01}, "lowest_empty_level": {"over_the_film's_valence_edge_eV": 2.14, "share_on_the_guest": 0.02}, "atoms_within_3.6_Å_of_the_guest_xyz": "O 0.57 -0.08 1.35; O 0.18 1.43 -0.72; O -0.71 -1.28 -0.66; P -0.61 -2.77 -0.47; Si 1.38 0.46 2.59; O 2.60 -1.30 -0.77; P 0.74 2.82 -0.84; O 0.78 -3.13 0.10; B 2.65 -0.85 -2.07"}, "cell 2": {"from_its_crystal_eV": -0.4, "charge_correction_in_that_eV": 0.43, "film's_bonds_changed": {"broken": {"P–O": 1}}, "neighbours_Å": "O 1.48, O 1.56, O 1.58", "guest's_Bader_charge_e": 1.77, "cell's_moment_μB": 1.0, "guest's_Hirshfeld_moment_μB": 0.01, "highest_filled_level": {"over_the_film's_valence_edge_eV": -0.83, "share_on_the_guest": 0.02}, "lowest_empty_level": {"over_the_film's_valence_edge_eV": 1.95, "share_on_the_guest": 0.02}, "atoms_within_3.6_Å_of_the_guest_xyz": "O 1.43 0.21 -0.34; O -0.73 -1.26 -0.55; O -0.74 1.34 0.40; P -0.43 2.56 -0.44; P -0.13 -2.22 -1.56; Si 2.17 -0.41 -1.58; O 1.31 -1.84 -1.93; O 1.06 2.96 -0.55; O -0.95 2.38 -1.90; O -3.14 0.98 -1.45"}}}, "+2": {"mean_from_its_crystal_eV": {"r²SCAN": -0.3, "r²SCAN+rVV10": -0.45, "PBEsol": -0.25}, "mean_from_the_free_atom_eV": {"r²SCAN": -4.1, "r²SCAN+rVV10": -4.34, "PBEsol": -4.23, "HSE06": -4.55, "DD-PBE0": -5.35}, "r²SCAN_lowest_sites": {"cell 1": {"from_its_crystal_eV": -0.02, "charge_correction_in_that_eV": 1.62, "film's_bonds_changed": {"broken": {"Si–O": 1}, "made": {"Si–O": 1}}, "neighbours_Å": "O 1.55, O 1.56, O 1.75, O 1.95", "guest's_Bader_charge_e": 1.78, "cell's_moment_μB": 0, "atoms_within_3.6_Å_of_the_guest_xyz": "O -0.64 1.13 0.86; O 1.25 0.37 -0.86; O 0.14 -1.68 0.49; O -1.70 -0.74 -0.63; Si -1.52 -1.97 0.48; P -1.34 2.35 0.33; P 2.41 -0.38 -1.47; Si 1.68 -2.32 0.54; O -1.04 2.48 -1.18; B -2.41 -0.54 -1.83; O 2.50 -1.77 -0.79; O 2.30 -1.63 1.81; O -2.14 -1.72 1.93; O -2.07 0.51 -2.60; Si -1.25 1.89 -2.72"}, "cell 2": {"from_its_crystal_eV": -0.59, "charge_correction_in_that_eV": 1.47, "film's_bonds_changed": {"broken": {"Si–O": 1}, "made": {"Si–O": 1}}, "neighbours_Å": "O 1.48, O 1.55, O 1.61", "guest's_Bader_charge_e": 1.77, "cell's_moment_μB": 0, "atoms_within_3.6_Å_of_the_guest_xyz": "O -1.34 0.29 -0.55; O 0.73 -1.34 -0.23; O 0.89 1.20 0.59; P 2.06 1.57 -0.27; Si -2.50 0.84 0.37; P 1.46 -2.39 -1.01; O 1.55 1.89 -1.71; O 3.05 0.38 -0.24; O 0.71 -0.14 -3.13; O -2.81 -0.24 1.54; O -2.06 2.23 1.11; Si 0.68 1.45 -3.04"}}}}, "doubts": ["Some of these results are doubtful; see the notes after them."], "notes_on_the_results": {"doubts": ["No lower charge than the stablest was tried."]}, "run_times": ["the guest's starting places, by geometry alone, 2 runs: 11 to 12 s each on 4 vCPUs (AMD EPYC 9755).", "relaxations with a learned potential, and not DFT, 12 runs (114 atoms): 5 to 23 s each on one shared H100.", "relaxations at each charge, in r²SCAN at the searches' cutoff, in our DFT code, 2 runs (114 atoms): 94 to 105 s each on one H100.", "single points in r²SCAN, then r²SCAN+rVV10, then PBEsol, with the search for lower states, in our DFT code, 8 runs (113 to 114 atoms): 68 to 620 s each on 8 vCPUs (AMD EPYC, AMD EPYC 9755, Intel Xeon).", "single points in HSE06, then DD-PBE0, with the search for lower states, in our DFT code, 2 runs (113 atoms): 15 to 17 s each on one H200.", "relaxations at each charge, in r²SCAN at the searches' cutoff, in our DFT code (114 atoms): 411 s on 4 vCPUs (AMD EPYC 9755).", "relaxations of the film with the guest taken out, in r²SCAN at the searches' cutoff, in our DFT code, 2 runs (113 atoms): 432 to 438 s each on 4 vCPUs (AMD EPYC 9755).", "single points in r²SCAN, with the search for lower states, in our DFT code (113 atoms): 174 s on 8 vCPUs (AMD EPYC 9755).", "single points in HSE06, then DD-PBE0, with the search for lower states, in our DFT code, 6 runs (114 atoms): 15 to 42 s each on one H100.", "the free atom in r²SCAN, in our DFT code (1 atoms): 161 s on 8 vCPUs (AMD EPYC).", "the free atom in r²SCAN+rVV10, in our DFT code (1 atoms): 165 s on 8 vCPUs (AMD EPYC).", "the free atom in PBEsol, in our DFT code (1 atoms): 28 s on 8 vCPUs (AMD EPYC).", "the free atom in HSE06, in our DFT code (1 atoms): 61 s on 8 vCPUs (AMD EPYC).", "the free atom in DD-PBE0, in our DFT code (1 atoms): 54 s on 8 vCPUs (AMD EPYC 9755).", "the guest's own crystal, relaxed in r²SCAN, in our DFT code (2 atoms): 19 s on 8 vCPUs (AMD EPYC).", "the guest's own crystal, relaxed in r²SCAN+rVV10, in our DFT code (2 atoms): 23 s on 8 vCPUs (AMD EPYC).", "the guest's own crystal, relaxed in PBEsol, in our DFT code (2 atoms): 16 s on 8 vCPUs (AMD EPYC)."]}